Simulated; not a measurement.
{"fragment": "RuH2(PF3)4", "formula": "RuP4H2F12", "face": "RuAl(110)", "about": "Part of a network of reactions for the thermal atomic layer deposition of RuAl on itself. The slab was cut from the crystal at rev-vdW-DF2's lattice (a = 2.993 Å), and is 6.3 Å thick, with its lowest 50% of atoms held and Al and Ru outermost. In rev-vdW-DF2 its surface energy is 42% above that of the lowest face that was tried, (100), at chemical potentials midway between those of the film's equilibria with its two neighbouring solids. In rev-vdW-DF2's tests of this slab with Cl, CO and an adatom, a finer k-mesh than the energies' moved an energy of adsorption by up to 0.007 eV (0.4%), a wider cell (where the site was the same) by 0.01 eV (0.6%), and more held layers by 0.05 eV (2.7%), where the percentages are of those energies' mean size. The clean slab has no moment in rev-vdW-DF2, but r²SCAN+rVV10 has a magnetic state that is 1 meV an atom lower, which isn't used.", "method": "Plane-wave PAW DFT. rev-vdW-DF2 made the structures and vibrations, from starts that learned potentials proposed, and r²SCAN+rVV10, optB88-vdW and RPBE are single points on those structures. optB88-vdW is close kin to rev-vdW-DF2, so their agreement shows little, and RPBE has no dispersion, so it binds large fragments too weakly. A star marks what is adsorbed. Each fragment is alone in its cell on a clean face, where a film that grows is crowded and rough. Energies are electronic, with no zero-point energy unless they say so. The slab is Al56Ru56, with its lowest 56 atoms held, in a cell of 1.77 nm² by 25 Å, with a dipole correction. Its k-mesh is 2×2 shifted for structures and 3×3 shifted for energies, which are extrapolated from a Gaussian smearing of 0.2 eV. Each energy had a search for lower electronic states. rev-vdW-DF2's also tested for a magnet, and the other methods have spin only where it found one. Free molecules and solids were relaxed in rev-vdW-DF2 too, in cells and meshes of their own, and each method has one cutoff for them and the slab. Atoms count as bonded within 1.22 times the sum of their covalent radii plus 0.1 Å, and hollows of different stacking aren't told apart. Wavenumbers are with the slab held still, so by the reduced mass the stretch of a bond to one of its atoms is too low, by up to about half where that atom is much the lighter.", "search": "The learned potential PET-MAD relaxed 112 starts, which were made by bringing the free molecule down onto the face, so a form that lies behind a barrier isn't among them. It then tried 96 changes to the lowest. Another learned potential relaxed 144 more starts. DFT relaxed 5 of the proposed structures. Its metal stayed off the slab. ", "known_errors": ["Against 9 binding energies of H, O and small molecules on Ru, Rh and Ir, derived from measurements, the mean absolute error was 0.33 eV (29% of the mean size) in rev-vdW-DF2, 0.49 (43%) in r²SCAN+rVV10, 0.33 (29%) in optB88-vdW and 0.29 (25%) in RPBE. In rev-vdW-DF2, all of them were too strong. RPBE's error is mostly that of NH₃ and two alkanes, which it binds too weakly or not at all. In rev-vdW-DF2, 7 differences between them of over 0.2 eV (0.61 on average) were 25% off, and 100% had the right sign. So rev-vdW-DF2 missed our pass mark (0.2 eV and 25%, with differences under 50% off and 85% right in sign). Trends between faces are barely tested. No measured case had a halogen, a precursor or a large ligand, or was on Mo or a compound.", "In all 26 whole reactions that were checked against tabulated enthalpies (of metal halides, carbonyls and RuO₄), all four methods put the way from the gaseous precursor to the film too far uphill, by a mean 1.6 to 1.9 eV a molecule (47% to 57% of the mean size). Their spread doesn't show this error, and how it's shared among the steps is unknown.", "A random 75 early fragments were searched again, about three times as hard and from another seed. In rev-vdW-DF2 that found a state over 0.1 eV lower (3% of a mean formation energy) in 6 of them, by at most 0.8 eV. The larger ones among them had had about 50 to 65 starts on PET-MAD, where later ones have 112."], "first_starts_that_became_something_else_on_PET-MAD": {"Ru(PF3)3* + PF3* + 2 H*": 5, "Ru(PF3)4* + 2 H*": 4, "Ru(PF2)2(PF3)2* + 2 F* + 2 H*": 2}, "adsorption_energy_eV": {"reaction": "RuH2(PF3)4(g) → RuH2(PF3)4*", "rev-vdW-DF2": -1.18, "r²SCAN+rVV10": -1.47, "optB88-vdW": -1.32, "RPBE": 0.35, "range": "1.82 eV, 169% of their mean size (0.29 eV without RPBE)", "signs": "differ, but only by RPBE's"}, "formation_energy_eV": {"reaction": "Ru(solid) + 12 HF(g) + 4 PH3(g) → RuH2(PF3)4* + 11 H2(g)", "rev-vdW-DF2": -8.91, "r²SCAN+rVV10": -10.24, "optB88-vdW": -9.58, "RPBE": -5.38, "range": "4.86 eV, 57% of their mean size (1.33 eV without RPBE)", "signs": "agree"}, "desorption": {"about": "Whole, by detailed balance with an ideal gas, assuming that every collision sticks with no barrier, on 15 sites a nm². It may react sooner. The adsorbate's atoms vibrate harmonically on a rigid slab, with imaginary modes and those under 50 cm⁻¹ raised to that, which understates the entropy of what is loosely bound.", "°C": [200, 300, 400], "rev-vdW-DF2_zero_point_change_on_adsorbing_eV": -0.08, "free_energy_of_adsorption_at_10_Pa_eV": {"rev-vdW-DF2": [0.2, 0.49, 0.78], "r²SCAN+rVV10": [-0.09, 0.21, 0.5], "optB88-vdW": [0.06, 0.36, 0.65]}, "log10_rate_constant_per_s": {"rev-vdW-DF2": [5.7, 7.9, 9.4], "r²SCAN+rVV10": [2.7, 5.4, 7.2], "optB88-vdW": [4.3, 6.7, 8.3], "range": [3.0, 2.5, 2.2]}, "unbound_at_this_structure_or_too_weakly_bound_for_a_rate_in": ["RPBE"]}, "in_rev-vdW-DF2": {"bonded": "Ru to 1 Ru; H to 1 Ru (×2)", "bonds_to_the_slab_Å": {"Ru1–Ru(s)": [3.06], "H18–Ru(s)": [1.79], "H19–Ru(s)": [1.8]}, "own_bonds_Å": {"Ru1–P3": 2.23, "F2–P3": 1.58, "P3–F4": 1.58, "P3–F5": 1.58, "Ru1–P7": 2.24, "F6–P7": 1.58, "P7–F8": 1.58, "P7–F9": 1.58, "Ru1–P11": 2.25, "F10–P11": 1.57, "P11–F12": 1.58, "P11–F13": 1.57, "Ru1–P15": 2.26, "F14–P15": 1.57, "P15–F16": 1.57, "P15–F17": 1.58, "Ru1–H18": 1.89, "Ru1–H19": 1.88}, "bader_charge_e": -0.46, "bader_charges_e": {"Ru1": 0.11, "F2": -0.79, "P3": 2.36, "F4": -0.79, "F5": -0.8, "F6": -0.79, "P7": 2.35, "F8": -0.79, "F9": -0.8, "F10": -0.81, "P11": 2.37, "F12": -0.81, "F13": -0.79, "F14": -0.81, "P15": 2.39, "F16": -0.79, "F17": -0.81}, "work_function_eV": {"clean": 4.91, "with_it": 4.98}, "d_band_centre_of_the_bonded_atoms_when_clean_eV": -0.83, "largest_move_of_a_slab_atom_Å": 0.25, "wavenumbers_cm-1": "14 16 18 19 20 31 33 56 65 67 69 85 91 96 97 164 178 181 187 198 202 205 207 217 286 289 296 331 332 340 347 367 368 376 383 390 470 475 481 496 534 781 784 788 792 806 812 816 821 834 840 842 848 859 979 1141 1197", "structure_Å": "Ru1 0.00 0.00 3.28; F2 1.90 -2.50 4.38; P3 0.48 -1.82 4.49; F4 0.42 -1.73 6.06; F5 -0.41 -3.12 4.33; F6 -1.08 1.78 5.85; P7 -0.54 1.88 4.37; F8 0.55 3.00 4.62; F9 -1.69 2.81 3.81; F10 -3.32 0.38 3.05; P11 -2.16 -0.61 3.43; F12 -2.71 -1.92 2.74; F13 -2.66 -0.94 4.89; F14 3.33 -0.38 3.00; P15 2.17 0.59 3.44; F16 2.68 0.85 4.91; F17 2.71 1.93 2.80; H18 -0.19 1.00 1.68; H19 0.22 -1.01 1.70; Ru(s) 0.01 -0.02 0.22"}, "doubts": ["Some of these results are doubtful; see the notes after them."], "notes_on_the_results": {"doubts": ["It has a pose 0.10 eV lower in rev-vdW-DF2 that counts as broken, though its Ru–H distance is only 2.06 Å, so its energy depends on where a bond is taken to end.", "In DFT 1 of its 5 starts didn't stay whole, and the lowest of those became RuH(PF3)4* + H*, so this minimum may be a high and short-lived one, whose energy is no guide to how strongly the face binds it."]}, "run_times": ["a search for a fragment's poses with the learned potential PET-MAD (131 atoms): 2,151 s on 16 vCPUs (AMD EPYC).", "relaxations with a learned potential, and not DFT (131 atoms): 38 s on one shared H100.", "rev-vdW-DF2 relaxation of a slab, 6 runs (112 to 131 atoms): 59 to 1,023 s each on 16 vCPUs (AMD EPYC, Intel Xeon).", "rev-vdW-DF2 single point on a slab, with a search for lower electronic states, 3 runs (112 to 131 atoms): 43 to 1,091 s each on 16 vCPUs (AMD EPYC, Intel Xeon).", "r²SCAN+rVV10 single point on a slab, with a search for lower electronic states, 2 runs (112 to 131 atoms): 177 to 292 s each on 16 vCPUs (AMD EPYC).", "optB88-vdW single point on a slab, with a search for lower electronic states, 2 runs (112 to 131 atoms): 104 to 302 s each on 16 vCPUs (AMD EPYC, Intel Xeon).", "RPBE single point on a slab, with a search for lower electronic states, 2 runs (112 to 131 atoms): 61 to 69 s each on 16 vCPUs (AMD EPYC).", "rev-vdW-DF2 force constants of an adsorbate by finite differences in the DFT code, 4 runs (131 atoms): 669 to 2,142 s each on 16 vCPUs (AMD EPYC, Intel Xeon)."]}